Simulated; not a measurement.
{"formula": "Rb2ThSnTe4", "space_group": "P2/m", "property": "Bader charges", "method": {"name": "r²SCAN+rVV10, with Bader's analysis of the density", "program": "our DFT code", "known_error": "In our tests on over 100 crystals, our DFT code's and VASP's mean charges of an element differed by 0.01 e in the median, and by about 0.3 e at most, in perchlorates, where our DFT code's match a calculation with all the electrons."}, "notes": ["Sites are numbered by element in the order of the structure's list, and are given only where an element's atoms differ by 0.05 e or more.", "A Bader charge is not an oxidation state: in a salt it's usually smaller, and in an alloy it also counts how the atoms share the space.", "Our own script averages the atoms' charges, and gives any maximum of the density on a bond between two like atoms of a non-metal or metalloid to those atoms.", "The values leave out spin–orbit coupling.", "The remaining notes are on the crystal's structure and ground state.", "Without spin–orbit coupling, a narrow gap in r²SCAN+rVV10 of a compound of Sb, Te, Hg or Tl can be too wide as well as too narrow."], "values": {"mean_charges_e": {"Rb": 0.78, "Th": 2.05, "Sn": 0.78, "Te": -1.09}, "charges_of_unlike_sites_e": {"Te1": -1.13, "Te2": -1.06}, "mean_basin_volumes_Å3": {"Rb": 30.2, "Th": 24.6, "Sn": 26.4, "Te": 50.0}}, "structure": {"cell": {"a": 8.081, "b": 4.626, "c": 8.73, "beta": 107.28}, "sites": [["Rb", "1a", 0, 0, 0], ["Rb", "1e", 0.5, 0.5, 0], ["Th", "1f", 0, 0.5, 0.5], ["Sn", "1g", 0.5, 0, 0.5], ["Te", "2m", 0.231, 0, 0.7045], ["Te", "2n", 0.257, 0.5, 0.2965]], "relaxed_in": "r²SCAN+rVV10", "starting_structure": "a calculated one from the Alexandria database"}, "ground_state": {"method": "r²SCAN+rVV10", "program": "our DFT code", "energy_above_hull_meV_per_atom": 6, "magnetic_order": "none"}, "run_times": {"this_property": ["Our DFT code, r²SCAN+rVV10 single point with Bader charges (8 atoms, 120 k-points): 30 s on 4 vCPUs (Intel Xeon)."]}}